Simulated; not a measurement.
{"subject": "A step of wet etching: the Si–O bond of Si(OSiH₃)F₂–OSiH₃, attacked in water by H₃O⁺ (hydrolysis), with 4 further water molecules", "context": "The cluster is a free molecule that stands for one site of SiO₂, with no lattice to hold it. The etchant is met in acid baths. Clusters and etchants are crossed systematically, so this needn't be a workable etch, and one step's rate isn't a film's etch rate.", "cluster_smiles": "F[Si:1](F)(O[SiH3])[O:2][SiH3]", "etchant_smiles": "[OH3+:3]", "numbered_atoms": "1 is the centre, 2 leaves it, and 3 or an atom like it attacks. Protons on N, O, S and halogens are free to move, so the names are of the starting forms.", "total_charge": 1, "method": {"search": "A learned potential (OrbMol-v2), with a correction for the solvent that we fitted to DFT, searched at random for the complexes, intermediates and saddles, with protons passing directly or by way of the other molecules. It kept only paths on which the named etchant breaks the named bond, though a water may bind the centre too, and which leave the cluster's other bonds whole. So an attack by another of the molecules, on another bond or on a capping group may be faster. Most of that search ran on a quicker network that we taught to copy the potential, which then refined the lowest. All structures are closed shells, so no path by way of radicals, or of the solid's own electrons and holes, was searched.", "structures_and_vibrations": "B3LYP-D4 in PySCF, in a C-PCM continuum of water with SMD's radii (but at least 2 Å for metals), then converged the lowest candidates, followed each saddle downhill to both its ends by relaxations in short steps, and gave the vibrations, by differences of its forces. Its basis is def2-SVP on H to F, and def2-TZVP on heavier atoms without the main groups' f functions, with diffuse functions on N, chalcogens and halogens. Every structure, vibration and energy here is from DFT or beyond. ", "energies": "Final energies are single points by PySCF, in the def2-TZVPD basis with density fitting, in SMD's continuum of water at 25 °C, with SMD18's radii for Br and I and at least 2 Å for each metal. Elements past Kr have def2's scalar-relativistic core potentials, and there is no other relativity, no spin–orbit coupling and no counterpoise correction. The second continuum is C-PCM, with 1.2 times the van der Waals radii (1.32 Å for H, and at least 2.4 Å for metals) and no surface tensions. The values in a vacuum are on the same structures. There most ions with two or more negative charges don't bind their last electrons, which only the basis holds in. CCSD(T) is a composite estimate of its basis limit in a vacuum, with ωB97M-V's solvation energy added: Hartree–Fock in quadruple zeta, MP2's correlation extrapolated from triple and quadruple zeta (both by PySCF), and Psi4's DLPNO-CCSD(T) less its local MP2 in triple zeta, with its normal cut-offs, but for a tight one on pairs and looser ones on triples. The bases are jun-cc-pV(n+d)Z for H, B to F and Al to Cl, cc-pwCVnZ for the d block, and aug-cc-pwCVnZ less its highest diffuse shell for the heavier p block, with core potentials from Cu on. The d block's outer cores and the heavier p block's d shells are correlated, and other cores are frozen. On 14 small reactions of ours, the local approximation was 0.014 eV (0.6% of their mean size) from canonical CCSD(T) on average, and at most 0.04 eV (3%), and bound every complex a little too weakly.", "charges_and_bond_orders": "Charges, Wiberg's bond orders (both in intrinsic atomic orbitals) and frontier levels are ωB97M-V's in SMD. Atoms are numbered by their lines in that point's own structure, and angles are in degrees.", "free_energies": "A free energy adds to each method's energy the zero-point and thermal terms of a rigid rotor and harmonic oscillator, with Grimme's free-rotor entropy for soft modes, at 1 mol/L. Each state is the lowest arrangement that was found for it, with no symmetry number or entropy of conformers, so values are for one bond. Changes of conformer and of hydrogen bonds, the moves of protons away from an intermediate's centre or within the reactants' and products' complexes, and a metal's uptake of water are all taken to be fast.", "barriers_and_rates": "The barrier is the largest rise in free energy along the path, from the separate reactants, their complex, or any intermediate that is reached before that rise's top. B3LYP-D4, with estimated thermal terms, judges which minima off the path are so reached. But where such a minimum seemed deep enough to raise the barrier, and its way in lay within about 30 kJ/mol of that top, ωB97M-V at 25 °C settles it for all methods. Every method's barrier is along the path that is lowest by ωB97M-V, which needn't be its own lowest. Rates are Eyring's, with no tunnelling or recrossing. The continuum is that of pure water at 25 °C at every temperature, which is a rough stand-in for a hot or concentrated bath, and its own entropy is counted in the energy. Bringing molecules together costs a gas's entropy here, so a barrier from the separate reactants probably grows too fast with temperature, by roughly 15 kJ/mol in 100 K, and these rates give no reliable activation energy."}, "known_errors": "These calculations missed their check against measurements, in every method. On 31 measured rates of molecules in water, ωB97M-V's barriers are 13 kJ/mol (17%) off on average, which is over a hundredfold in rate. It orders 49 of 53 clearly different pairs of molecules' rates rightly, but its differences are about as far off as the measured ones are large. Against 19 etch rates of Si, Ge and their compounds, each taken as one site's barrier, it's 27 kJ/mol (30%) off, and orders only 16 of 21 clear pairs rightly, so it doesn't predict selectivities. Its 22 activation energies are 30 kJ/mol (51%) too low on average. No molecule tested an oxidation, fluoride's attack on Si, or any bond of Si or Ge but Si–O, and nothing tested HfO₂, ZrO₂, a low-k film or any III–V compound but AlN. For Si–O bonds, ωB97M-V's barriers are 13 kJ/mol (19%) too high on average for four methylsiloxanes with H₃O⁺ and OH⁻, but 30 (30%) too low against six etch rates of silica. H₃O⁺ has to stay beside the bond, and one of its own few waters attacks, so its barrier is probably higher than in a bath. Water's own path also runs in such a bath, so a barrier above water's doesn't mean that this etchant slows the step. In our own tests, three new searches in place of the one, with an earlier and less thorough way of following them up, moved 102 barriers by 4 kJ/mol (6%) on average, 13 of them by over 10, and by at most 26. Converging and vibrating the structures again in a triple-zeta basis on every atom moved 21 smaller cases' barriers by 1.2 kJ/mol (1.4%) on average, and by at most 4. The forces leave out the grid's response. Adding it, on a finer grid, moved 34 structures' free energies by 0.3 kJ/mol on average (0.4% of a typical barrier), and by at most 3.", "separate_reactants": {"about": "The zero of every level is the cluster alone at 1 mol/L, and the etchant together with its waters at 1 mol/L, each in the continuum.", "cluster": {"centre": "Si2", "centre's_charge": 2.09, "centre's_neighbours": [{"atoms": "Si2–O6", "group": "O(Si), which leaves", "length_ang": 1.59, "bond_order": 0.78, "charge": -1.02, "hydrogen_bonds_accepted": 0}, {"atoms": "Si2–F1", "group": "F", "length_ang": 1.597, "bond_order": 0.64, "charge": -0.58, "hydrogen_bonds_accepted": 0, "angle_from_the_leaving_atom": 109}, {"atoms": "Si2–F3", "group": "F", "length_ang": 1.596, "bond_order": 0.64, "charge": -0.58, "hydrogen_bonds_accepted": 0, "angle_from_the_leaving_atom": 109}, {"atoms": "Si2–O4", "group": "O(Si)", "length_ang": 1.589, "bond_order": 0.78, "charge": -1.02, "hydrogen_bonds_accepted": 0, "angle_from_the_leaving_atom": 115}], "highest_filled_eV": -11.351, "lowest_empty_eV": 0.655, "imaginary_modes_counted_as_real_per_cm": ["36i"]}, "etchant_with_its_waters": {"molecules": "H₃O⁺ + 4 H₂O", "highest_filled_eV": -11.973}}, "mechanism": "associative: the centre takes a new group, and the bond breaks afterwards", "lowest_path_found": [{"point": "the reactants' complex", "molecules": "Si₃H₆O₂F₂ + H₃O⁺ + 4 H₂O", "free_energy_at_25_C_kJ_per_mol": {"ωB97M-V": 29.9, "PBE0-D3(BJ)": 32.2, "r²SCAN-D4": 28.3, "LC-ωPBE-D3(BJ)": 31.1, "ωB97M-V in C-PCM": 35.7}, "energy_without_thermal_terms_by_ωB97M-V_kJ_per_mol": -31.8, "centre": "Si2", "centre's_charge": 2.06, "centre's_neighbours": [{"atoms": "Si2–O6", "group": "O(Si), which leaves", "length_ang": 1.593, "bond_order": 0.77, "charge": -1.01, "hydrogen_bonds_accepted": 0}, {"atoms": "Si2–F1", "group": "F", "length_ang": 1.595, "bond_order": 0.64, "charge": -0.57, "hydrogen_bonds_accepted": 0, "angle_from_the_leaving_atom": 111}, {"atoms": "Si2–F3", "group": "F", "length_ang": 1.6, "bond_order": 0.64, "charge": -0.58, "hydrogen_bonds_accepted": 0, "angle_from_the_leaving_atom": 108}, {"atoms": "Si2–O4", "group": "O(Si)", "length_ang": 1.592, "bond_order": 0.78, "charge": -1.01, "hydrogen_bonds_accepted": 0, "angle_from_the_leaving_atom": 116}]}, {"point": "saddle 1", "what": "Between the two ends of its descents, Si2–O9 forms.", "unstable_mode_per_cm": "166i", "that_mode_mostly_changes": ["Si2–O9"], "free_energy_at_25_C_kJ_per_mol": {"ωB97M-V": 61.7, "PBE0-D3(BJ)": 65.5, "r²SCAN-D4": 61.1, "LC-ωPBE-D3(BJ)": 64.1, "ωB97M-V in C-PCM": 72.5}, "energy_without_thermal_terms_by_ωB97M-V_kJ_per_mol": -9.3, "centre": "Si2", "centre's_charge": 2.01, "centre's_neighbours": [{"atoms": "Si2–O6", "group": "O(Si), which leaves", "length_ang": 1.632, "bond_order": 0.71, "charge": -1.0, "hydrogen_bonds_accepted": 1}, {"atoms": "Si2–F1", "group": "F", "length_ang": 1.642, "bond_order": 0.57, "charge": -0.59, "hydrogen_bonds_accepted": 1, "angle_from_the_leaving_atom": 98}, {"atoms": "Si2–F3", "group": "F", "length_ang": 1.602, "bond_order": 0.64, "charge": -0.57, "hydrogen_bonds_accepted": 0, "angle_from_the_leaving_atom": 117}, {"atoms": "Si2–O4", "group": "O(Si)", "length_ang": 1.599, "bond_order": 0.77, "charge": -1.01, "hydrogen_bonds_accepted": 0, "angle_from_the_leaving_atom": 119}, {"atoms": "Si2–O9", "group": "OH₂", "length_ang": 2.275, "bond_order": 0.21, "charge": -0.72, "hydrogen_bonds_accepted": 0, "angle_from_the_leaving_atom": 81}]}, {"point": "intermediate 1", "what": "an adduct", "molecules": "Si₃H₈O₃F₂ + H₃O⁺ + 3 H₂O", "free_energy_at_25_C_kJ_per_mol": {"ωB97M-V": 52.4, "PBE0-D3(BJ)": 54.7, "r²SCAN-D4": 49.5, "LC-ωPBE-D3(BJ)": 53.4, "ωB97M-V in C-PCM": 67.0}, "energy_without_thermal_terms_by_ωB97M-V_kJ_per_mol": -25.2, "centre": "Si2", "centre's_charge": 1.98, "centre's_neighbours": [{"atoms": "Si2–O6", "group": "O(Si), which leaves", "length_ang": 1.669, "bond_order": 0.66, "charge": -1.0, "hydrogen_bonds_accepted": 1}, {"atoms": "Si2–F1", "group": "F", "length_ang": 1.627, "bond_order": 0.61, "charge": -0.59, "hydrogen_bonds_accepted": 0, "angle_from_the_leaving_atom": 117}, {"atoms": "Si2–F3", "group": "F", "length_ang": 1.69, "bond_order": 0.52, "charge": -0.61, "hydrogen_bonds_accepted": 0, "angle_from_the_leaving_atom": 93}, {"atoms": "Si2–O4", "group": "O(Si)", "length_ang": 1.635, "bond_order": 0.72, "charge": -1.02, "hydrogen_bonds_accepted": 0, "angle_from_the_leaving_atom": 119}, {"atoms": "Si2–O10", "group": "OH₂", "length_ang": 1.868, "bond_order": 0.42, "charge": -0.7, "hydrogen_bonds_accepted": 0, "angle_from_the_leaving_atom": 90}]}, {"point": "saddle 2", "what": "Between the two ends of its descents, H25 moves from O10 to O9 and H27 moves from O11 to O6.", "unstable_mode_per_cm": "428i", "that_mode_mostly_changes": ["O6–H27", "O11–H27"], "free_energy_at_25_C_kJ_per_mol": {"ωB97M-V": 65.1, "PBE0-D3(BJ)": 63.1, "r²SCAN-D4": 54.2, "LC-ωPBE-D3(BJ)": 61.0, "ωB97M-V in C-PCM": 78.7}, "energy_without_thermal_terms_by_ωB97M-V_kJ_per_mol": 8.3, "centre": "Si2", "centre's_charge": 1.97, "centre's_neighbours": [{"atoms": "Si2–O6", "group": "O(Si), which leaves", "length_ang": 1.812, "bond_order": 0.47, "charge": -0.92, "hydrogen_bonds_accepted": 1}, {"atoms": "Si2–F1", "group": "F", "length_ang": 1.641, "bond_order": 0.59, "charge": -0.58, "hydrogen_bonds_accepted": 0, "angle_from_the_leaving_atom": 88}, {"atoms": "Si2–F3", "group": "F", "length_ang": 1.695, "bond_order": 0.52, "charge": -0.63, "hydrogen_bonds_accepted": 0, "angle_from_the_leaving_atom": 177}, {"atoms": "Si2–O4", "group": "O(Si)", "length_ang": 1.646, "bond_order": 0.7, "charge": -1.02, "hydrogen_bonds_accepted": 0, "angle_from_the_leaving_atom": 89}, {"atoms": "Si2–O10", "group": "OH", "length_ang": 1.674, "bond_order": 0.67, "charge": -0.83, "hydrogen_bonds_accepted": 1, "angle_from_the_leaving_atom": 89}], "other_changing_bonds": [{"atoms": "O6–H27", "length_ang": 1.23, "bond_order": 0.39}, {"atoms": "O9–H25", "length_ang": 1.097, "bond_order": 0.54}, {"atoms": "O10–H25", "length_ang": 1.346, "bond_order": 0.29}, {"atoms": "O11–H27", "length_ang": 1.184, "bond_order": 0.44}], "other_imaginary_modes_counted_as_real_per_cm": ["33i"]}, {"point": "intermediate 2", "what": "an adduct", "molecules": "Si₃H₈O₃F₂ + H₃O⁺ + 3 H₂O", "free_energy_at_25_C_kJ_per_mol": {"ωB97M-V": 56.7, "PBE0-D3(BJ)": 57.2, "r²SCAN-D4": 54.6, "LC-ωPBE-D3(BJ)": 53.8, "ωB97M-V in C-PCM": 67.6}, "energy_without_thermal_terms_by_ωB97M-V_kJ_per_mol": -14.5, "centre": "Si2", "centre's_charge": 1.99, "centre's_neighbours": [{"atoms": "Si2–O6", "group": "OH(Si), which leaves", "length_ang": 1.867, "bond_order": 0.41, "charge": -0.85, "hydrogen_bonds_accepted": 0}, {"atoms": "Si2–F1", "group": "F", "length_ang": 1.625, "bond_order": 0.61, "charge": -0.59, "hydrogen_bonds_accepted": 0, "angle_from_the_leaving_atom": 88}, {"atoms": "Si2–F3", "group": "F", "length_ang": 1.679, "bond_order": 0.54, "charge": -0.62, "hydrogen_bonds_accepted": 0, "angle_from_the_leaving_atom": 180}, {"atoms": "Si2–O4", "group": "O(Si)", "length_ang": 1.642, "bond_order": 0.69, "charge": -1.01, "hydrogen_bonds_accepted": 0, "angle_from_the_leaving_atom": 86}, {"atoms": "Si2–O9", "group": "OH", "length_ang": 1.668, "bond_order": 0.68, "charge": -0.85, "hydrogen_bonds_accepted": 1, "angle_from_the_leaving_atom": 86}]}, {"point": "saddle 3", "what": "Between the two ends of its descents, Si2–O6 breaks.", "unstable_mode_per_cm": "158i", "that_mode_mostly_changes": ["Si2–O6"], "free_energy_at_25_C_kJ_per_mol": {"ωB97M-V": 62.9, "PBE0-D3(BJ)": 65.5, "r²SCAN-D4": 62.3, "LC-ωPBE-D3(BJ)": 66.2, "ωB97M-V in C-PCM": 70.1}, "energy_without_thermal_terms_by_ωB97M-V_kJ_per_mol": -4.1, "centre": "Si2", "centre's_charge": 2.01, "centre's_neighbours": [{"atoms": "Si2–O6", "group": "OH(Si), which leaves", "length_ang": 2.262, "bond_order": 0.21, "charge": -0.86, "hydrogen_bonds_accepted": 0}, {"atoms": "Si2–F1", "group": "F", "length_ang": 1.611, "bond_order": 0.62, "charge": -0.56, "hydrogen_bonds_accepted": 1, "angle_from_the_leaving_atom": 81}, {"atoms": "Si2–F3", "group": "F", "length_ang": 1.63, "bond_order": 0.59, "charge": -0.6, "hydrogen_bonds_accepted": 0, "angle_from_the_leaving_atom": 177}, {"atoms": "Si2–O4", "group": "O(Si)", "length_ang": 1.612, "bond_order": 0.73, "charge": -1.01, "hydrogen_bonds_accepted": 0, "angle_from_the_leaving_atom": 81}, {"atoms": "Si2–O9", "group": "OH", "length_ang": 1.634, "bond_order": 0.75, "charge": -0.87, "hydrogen_bonds_accepted": 1, "angle_from_the_leaving_atom": 82}]}, {"point": "the products' complex", "molecules": "Si₂H₄O₂F₂ + SiH₄O + H₃O⁺ + 3 H₂O", "free_energy_at_25_C_kJ_per_mol": {"ωB97M-V": 44.4, "PBE0-D3(BJ)": 39.0, "r²SCAN-D4": 39.4, "LC-ωPBE-D3(BJ)": 43.4, "ωB97M-V in C-PCM": 52.9}, "energy_without_thermal_terms_by_ωB97M-V_kJ_per_mol": -18.9, "centre": "Si2", "centre's_charge": 2.07, "centre's_neighbours": [{"atoms": "Si2–O6", "group": "OH(Si), which leaves", "length_ang": 3.537, "bond_order": 0, "charge": -0.88, "hydrogen_bonds_accepted": 1}, {"atoms": "Si2–F1", "group": "F", "length_ang": 1.601, "bond_order": 0.63, "charge": -0.57, "hydrogen_bonds_accepted": 0}, {"atoms": "Si2–F3", "group": "F", "length_ang": 1.597, "bond_order": 0.65, "charge": -0.57, "hydrogen_bonds_accepted": 0}, {"atoms": "Si2–O4", "group": "O(Si)", "length_ang": 1.586, "bond_order": 0.78, "charge": -1.02, "hydrogen_bonds_accepted": 0}, {"atoms": "Si2–O12", "group": "OH", "length_ang": 1.607, "bond_order": 0.8, "charge": -0.91, "hydrogen_bonds_accepted": 1}]}], "barrier": {"at_25_C_kJ_per_mol": {"ωB97M-V": 65.1, "PBE0-D3(BJ)": 65.5, "r²SCAN-D4": 62.3, "LC-ωPBE-D3(BJ)": 66.2, "ωB97M-V in C-PCM": 78.7}, "range_over_the_methods_kJ_per_mol": 16.4, "that_range_as_percent_of_ωB97M-V's_barrier": 25, "by_ωB97M-V_it_runs": "from the separate reactants to saddle 2", "its_parts_by_ωB97M-V_kJ_per_mol": {"energy_in_a_vacuum": 88.6, "the_continuum": -80.3, "zero_point_energy": -2.7, "thermal_enthalpy": -3.5, "minus_T_times_entropy": 63.1}, "the_same_rise_by_the_structures'_B3LYP-D4_kJ_per_mol": 67.7}, "rates": [{"celsius": 25, "barrier_by_ωB97M-V_kJ_per_mol": 65.1, "log10_of_the_rate_per_second_with_1_mol_per_L_of_etchant": {"ωB97M-V": 1.4, "PBE0-D3(BJ)": 1.3, "r²SCAN-D4": 1.9, "LC-ωPBE-D3(BJ)": 1.2, "ωB97M-V in C-PCM": -1.0}, "log10_of_the_dilute_rate_constant_from_the_separate_reactants_by_ωB97M-V_L_per_mol_s": 1.4}, {"celsius": 80, "barrier_by_ωB97M-V_kJ_per_mol": 76.6, "log10_of_the_rate_per_second_with_1_mol_per_L_of_etchant": {"ωB97M-V": 1.5, "PBE0-D3(BJ)": 1.5, "r²SCAN-D4": 2.0, "LC-ωPBE-D3(BJ)": 1.4, "ωB97M-V in C-PCM": -0.5}}, {"celsius": 160, "barrier_by_ωB97M-V_kJ_per_mol": 93.2, "log10_of_the_rate_per_second_with_1_mol_per_L_of_etchant": {"ωB97M-V": 1.7, "PBE0-D3(BJ)": 1.7, "r²SCAN-D4": 2.1, "LC-ωPBE-D3(BJ)": 1.6, "ωB97M-V in C-PCM": 0.1}}], "net_reaction": {"about": "That bond's reaction with the neutral reagent, between separate molecules in the continuum with no explicit water, each at 1 mol/L but for water, which is pure. Against eight measured equilibria, ωB97M-V's net reactions are 28 kJ/mol (109%) too favourable for the four in which HF replaces a borate's OH, and 6 (47%) off on average for the rest.", "smiles": "F[Si](F)(O[SiH3])O[SiH3] + O >> O[SiH3] + O[Si](F)(F)O[SiH3]", "free_energy_at_25_C_kJ_per_mol": {"ωB97M-V": 6.5, "PBE0-D3(BJ)": 7.6, "r²SCAN-D4": 5.5, "LC-ωPBE-D3(BJ)": 9.4, "CCSD(T)": 9.1, "ωB97M-V in C-PCM": 7.0}, "energy_without_thermal_terms_by_ωB97M-V_kJ_per_mol": 17.1}, "other_saddles_or_held_points": {"about": "These are the structures' own B3LYP-D4 energies, with no thermal terms, above the reactants' complex. None is on the paths above.", "list": [{"between": ["intermediate 2", "an adduct"], "is_a_saddle": true, "energy_kJ_per_mol": 32.4, "changing_bonds_ang": ["O–H 1.23", "O–H 1.19"]}, {"between": ["intermediate 1", "an adduct"], "is_a_saddle": true, "energy_kJ_per_mol": 36.8, "changing_bonds_ang": ["O–H 1.39", "O–H 1.27", "O–H 1.08", "O–H 1.15"]}, {"between": ["intermediate 2", "an adduct"], "is_a_saddle": true, "energy_kJ_per_mol": 37.7, "changing_bonds_ang": ["O–H 1.29", "O–H 1.13"]}, {"between": ["the reactants' complex", "an adduct"], "is_a_saddle": true, "energy_kJ_per_mol": 41.5, "changing_bonds_ang": ["Si–O 1.88", "O–H 1.29", "O–H 1.14"]}, {"between": ["the products' complex", "an adduct"], "is_a_saddle": true, "energy_kJ_per_mol": 62.7, "changing_bonds_ang": ["Si–O 2.27", "O–H 1.22", "O–H 1.19"]}]}, "starts_in_the_search": 9683, "series": ["Si–OSiH₃, with F or OSiH₃ on the centre, in which what changes is the number of OSiH₃ groups on the centre", "Si(OSiH₃)–OSiH₃, with OH or F on the centre, in which what changes is the number of F groups on the centre", "Si(OSiH₃)F₂–OSiH₃ with each etchant"], "structures_ang": {"the separate cluster": ["F 0.261 2.665 0.626", "Si -0.542 1.388 0.104", "F -1.991 1.951 -0.260", "O 0.155 0.840 -1.214", "Si 0.895 -0.224 -2.245", "O -0.681 0.331 1.283", "Si -0.407 -1.057 2.145", "H 0.279 -0.064 -3.579", "H 0.693 -1.600 -1.737", "H 2.336 0.105 -2.293", "H 0.588 -1.880 1.422", "H 0.105 -0.674 3.479", "H -1.691 -1.781 2.269"], "the reactants' complex": ["F -0.040 1.107 -1.397", "Si -0.332 -0.350 -1.977", "F -0.170 -0.159 -3.557", "O -1.840 -0.778 -1.700", "Si -3.069 -1.409 -0.786", "O 0.789 -1.376 -1.498", "Si 1.270 -2.687 -0.604", "O 0.716 3.095 1.109", "O 3.415 0.173 -0.498", "O -0.538 -0.394 1.143", "O 1.737 0.771 1.380", "O -1.834 2.032 1.210", "H -3.587 -0.364 0.123", "H -2.574 -2.572 -0.018", "H -4.127 -1.833 -1.728", "H 0.110 -3.584 -0.406", "H 1.798 -2.238 0.699", "H 2.327 -3.375 -1.377", "H -0.239 2.847 1.162", "H 1.417 1.745 1.280", "H 0.871 3.702 1.849", "H 3.089 0.343 -1.396", "H 4.232 0.693 -0.424", "H -0.781 -0.992 1.866", "H 0.884 0.209 1.293", "H 2.372 0.549 0.615", "H -2.389 2.172 0.426", "H -1.107 0.406 1.249", "H -2.398 2.270 1.963"], "saddle 1": ["F -2.767 0.183 0.419", "Si -1.296 0.681 0.954", "F -1.834 1.603 2.149", "O -0.768 1.389 -0.379", "Si -0.025 2.452 -1.392", "O -0.685 -0.777 1.358", "Si 0.090 -1.482 2.666", "O 2.590 0.437 0.196", "O 0.663 1.372 1.883", "O 1.594 -1.144 -1.837", "O -0.528 -2.194 -1.030", "O -2.562 -1.161 -2.185", "H 1.031 3.190 -0.663", "H -1.039 3.399 -1.907", "H 0.569 1.684 -2.509", "H 1.553 -1.416 2.470", "H -0.355 -2.892 2.679", "H -0.316 -0.794 3.909", "H 3.186 -0.127 0.717", "H -0.636 -1.846 -0.111", "H 3.167 1.122 -0.181", "H 0.735 2.320 2.069", "H 1.436 1.137 1.311", "H 1.432 -0.558 -2.593", "H 1.953 -0.560 -1.122", "H -1.339 -1.837 -1.558", "H 0.356 -1.744 -1.402", "H -3.250 -1.792 -2.454", "H -2.955 -0.646 -1.457"], "intermediate 1": ["F 1.303 -1.849 -1.702", "Si 0.089 -1.516 -0.671", "F 0.142 -3.097 -0.075", "O -1.491 -1.590 -1.084", "Si -2.772 -2.608 -0.846", "O 0.521 -0.854 0.799", "Si 1.160 -1.605 2.156", "O -1.911 1.825 -0.737", "O -0.392 1.596 1.391", "O 0.109 0.180 -1.454", "O 1.546 3.086 0.877", "O 2.382 1.519 -1.209", "H -3.970 -1.922 -1.379", "H -2.563 -3.883 -1.572", "H -2.952 -2.879 0.600", "H 1.524 -0.499 3.070", "H 2.363 -2.380 1.785", "H 0.150 -2.475 2.797", "H -1.984 2.692 -1.169", "H -0.053 0.675 1.186", "H -2.811 1.458 -0.722", "H -1.071 1.785 0.672", "H 0.424 2.249 1.223", "H 0.959 0.709 -1.387", "H -0.661 0.784 -1.277", "H 1.978 2.596 0.134", "H 2.204 3.132 1.589", "H 2.681 1.960 -2.021", "H 3.100 0.909 -0.972"], "saddle 2": ["F -0.814 -1.120 -2.601", "Si -0.933 -0.280 -1.197", "F -2.092 0.729 -1.914", "O -1.964 -0.783 -0.016", "Si -3.514 -0.442 0.439", "O 0.344 -1.374 -0.523", "Si 1.440 -2.336 -1.349", "O -0.606 3.484 -1.626", "O 2.267 1.251 0.140", "O 0.092 1.019 -0.942", "O 0.366 -1.546 1.884", "O 2.068 0.370 2.598", "H -4.474 -0.839 -0.618", "H -3.673 1.001 0.739", "H -3.781 -1.229 1.666", "H 0.766 -3.507 -1.951", "H 2.116 -1.535 -2.393", "H 2.418 -2.786 -0.332", "H -0.526 -1.372 2.231", "H -1.552 3.668 -1.512", "H -0.158 4.141 -1.070", "H 2.232 0.909 1.091", "H 2.958 0.753 -0.333", "H -0.224 1.932 -1.205", "H 1.298 1.093 -0.349", "H 0.967 -0.828 2.238", "H 0.339 -1.457 0.704", "H 2.894 0.036 2.989", "H 1.744 1.050 3.213"], "intermediate 2": ["F 1.125 -1.466 -2.631", "Si 0.506 -0.137 -1.932", "F 0.788 0.793 -3.302", "O -1.121 0.088 -1.953", "Si -2.255 0.925 -2.820", "O 0.199 -1.169 -0.407", "Si -1.324 -1.552 0.242", "O 2.210 -2.065 0.785", "O 1.543 0.765 -0.987", "O -1.204 2.354 1.543", "O 1.166 1.393 1.490", "O 1.458 -0.691 3.039", "H -1.962 2.377 -2.778", "H -2.279 0.457 -4.225", "H -3.560 0.655 -2.176", "H -2.121 -2.304 -0.745", "H -0.994 -2.412 1.400", "H -2.015 -0.332 0.695", "H 2.073 -1.699 1.691", "H 2.206 -3.030 0.882", "H 1.042 -1.581 0.065", "H 1.346 1.099 0.534", "H 2.011 1.479 -1.449", "H -1.751 1.962 0.842", "H -1.202 3.308 1.358", "H 0.209 1.768 1.523", "H 1.240 0.592 2.105", "H 2.033 -0.526 3.804", "H 0.633 -1.050 3.406"], "saddle 3": ["F 0.611 -0.714 -1.153", "Si -0.240 0.654 -1.154", "F 0.626 1.425 -2.300", "O -1.691 0.545 -1.848", "Si -2.583 0.914 -3.196", "O -1.332 -0.459 0.484", "Si -2.932 -0.942 0.395", "O 3.209 -1.678 -0.377", "O 0.038 1.715 0.057", "O 2.732 -0.427 1.810", "O 2.599 2.013 1.103", "O 0.306 -1.272 2.444", "H -1.993 0.240 -4.376", "H -3.954 0.420 -2.951", "H -2.589 2.381 -3.398", "H -3.790 0.253 0.254", "H -3.241 -1.648 1.661", "H -3.132 -1.855 -0.751", "H 2.465 -1.408 -0.944", "H 4.009 -1.380 -0.840", "H 1.701 2.076 0.707", "H -0.759 -0.802 1.224", "H -0.458 1.563 0.877", "H 2.969 -0.930 0.946", "H 1.811 -0.732 2.083", "H 2.684 0.580 1.573", "H 2.613 2.654 1.830", "H 0.007 -0.942 3.308", "H 0.312 -2.241 2.532"], "the products' complex": ["F 1.790 1.895 -1.391", "Si 1.284 1.762 0.122", "F 2.083 2.910 0.893", "O 1.675 0.349 0.729", "Si 2.284 -1.169 0.969", "O -1.598 0.409 1.664", "Si -1.203 0.202 3.270", "O -1.734 1.663 -2.193", "O -1.683 -1.753 0.049", "O -0.965 -0.760 -2.275", "O 1.600 -0.853 -2.433", "O -0.293 2.071 0.149", "H 3.489 -1.351 0.132", "H 2.635 -1.284 2.402", "H 1.245 -2.159 0.618", "H -0.702 1.515 3.732", "H -0.152 -0.834 3.408", "H -2.396 -0.199 4.053", "H -1.269 0.230 -2.283", "H -1.691 -0.402 1.096", "H -1.431 2.202 -2.941", "H -1.249 2.000 -1.407", "H -1.039 -2.409 0.365", "H -1.235 -1.161 -1.388", "H 0.056 -0.791 -2.346", "H 1.982 0.031 -2.560", "H 1.912 -1.378 -3.188", "H -0.862 1.482 0.738", "H -2.534 -2.221 0.016"]}, "run_times": ["search by a learned potential (OrbMol-v2) plus a model of solvation (29 atoms): 859 s on 32 vCPUs (Intel Xeon).", "convergence of saddles, with the descents to their ends, by B3LYP-D4 in C-PCM water, in PySCF, 9 runs (29 atoms): 327 to 897 s each on 8 vCPUs (AMD EPYC, Intel Xeon).", "relaxation of the lowest candidates by B3LYP-D4 in C-PCM water, in PySCF, 4 runs (29 atoms): 566 to 610 s each on 8 vCPUs (AMD EPYC, Intel Xeon).", "vibrations by B3LYP-D4 in C-PCM water, in PySCF, 7 runs (29 atoms): 461 to 1,131 s each on 32 vCPUs (AMD EPYC, Intel Xeon).", "def2-TZVPD single points in PySCF, in four functionals in SMD water, and in ωB97M-V also in C-PCM and a vacuum, 8 runs (29 atoms): 543 to 1,121 s each on 8 vCPUs (AMD EPYC, Intel Xeon).", "search by a learned potential (OrbMol-v2) plus a model of solvation, 2 runs (13 to 16 atoms): 125 to 562 s each on 16 vCPUs (AMD EPYC).", "relaxation of the lowest candidates by B3LYP-D4 in C-PCM water, in PySCF, 5 runs (3 to 16 atoms): 17 to 294 s each on 4 vCPUs (AMD EPYC).", "vibrations by B3LYP-D4 in C-PCM water, in PySCF (13 atoms): 110 s on 16 vCPUs (Intel Xeon).", "vibrations by B3LYP-D4 in C-PCM water, in PySCF, 4 runs (3 to 16 atoms): 7 to 362 s each on 4 vCPUs (AMD EPYC, Intel Xeon).", "search by a learned potential (OrbMol-v2) plus a model of solvation, 3 runs (3 to 10 atoms): 10 to 237 s each on 4 vCPUs (AMD EPYC, Intel Xeon).", "def2-TZVPD single points in PySCF, in four functionals in SMD water, and in ωB97M-V also in C-PCM and a vacuum, 5 runs (3 to 16 atoms): 18 to 161 s each on 4 vCPUs (AMD EPYC, Intel Xeon)."]}